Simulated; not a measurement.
{"formula": "Pd3In2As", "space_group": "Cmcm", "property": "electric field gradients and quadrupole couplings", "method": {"name": "r²SCAN", "program": "dft", "known_error": "In our tests on 74 crystals, 83 quadrupole couplings of various elements lay typically 10% from the measured ones, and within 25% four times in five, though small ones can be far off."}, "notes": ["The gradients are for atoms at rest. Vzz is the tensor's principal value of largest size. A coupling is the size of eQVzz/h, for the isotope's tabulated quadrupole moment Q (Stone, IAEA, INDC(NDS)-0833, 2021). A site's number counts its element's sites in the structure's order.", "Spin–orbit coupling is left out, which can move the gradients at and beside In. In our tests it moved some heavy elements' by next to nothing, and Bi's in Bi₂Se₃ by over half."], "caution": "Some of these results are doubtful; see the notes after them.", "values": {"sites": {"Pd1": {"Vzz_1e21_V_per_m2": null}, "Pd2": {"Vzz_1e21_V_per_m2": null}, "In": {"Vzz_1e21_V_per_m2": -9.65, "asymmetry": 0.23, "isotope": "115In", "quadrupole_coupling_size_MHz": 180, "highest_NQR_line_MHz": 29.9}, "As": {"Vzz_1e21_V_per_m2": 10.6, "asymmetry": 0.17, "Vzz_axis": "along a", "isotope": "75As", "quadrupole_coupling_size_MHz": 80.1, "highest_NQR_line_MHz": 40.2}}}, "structure": {"cell": {"a": 11.687, "b": 6.807, "c": 5.68}, "sites": [["Pd", "4a", 0, 0, 0], ["Pd", "8e", 0.3656, 0, 0], ["In", "8g", 0.1851, 0.159, 0.25], ["As", "4c", 0, 0.702, 0.25]], "relaxed_in": "r²SCAN", "starting_structure": "a calculated one, made by putting other elements into a structure from the Materials Project or the Crystallography Open Database and relaxing it with the learned potential PET-OMat"}, "ground_state": {"method": "r²SCAN", "program": "dft", "energy_above_hull_meV_per_atom": 34, "magnetic_order": "none"}, "notes_on_the_results": {"notes": ["In 10²¹ V/m², Vzz comes out as −6.91 (asymmetry 0.39) at Pd1 and −6.07 (asymmetry 0.11) at Pd2. That isn't given as a value, since it's what is left of large parts that cancel, on which our codes have disagreed.", "By Löwdin's projections, As's p orbital along the axis of Vzz holds 1.07 electrons, and the two across it 1.22 each on average. These counts move charge from anions to cations, so they compare only between sites with like neighbours, and to about 0.03 electron. In our tests an imbalance of under 0.2 electron followed the gradient poorly.", "At In, a coarser mesh of k-points may change the gradient by up to a quarter, or by 0.04 × 10²¹ V/m² where it is small.", "The remaining notes are on the crystal's structure and ground state.", "The crystal's relaxation began in space group Cmc2_1 with 12 atoms in the primitive cell, and ended within 0.03 Å of the higher symmetry of space group Cmcm."]}, "run_times": {"this_property": ["r²SCAN single point with electric field gradients (12 atoms, 864 k-points): 19 s on 16 vCPUs (AMD EPYC).", "r²SCAN single point with electric field gradients (12 atoms, 360 k-points): 59 s on 4 vCPUs (AMD EPYC).", "r²SCAN single point (12 atoms, 360 k-points): 86 s on 4 vCPUs (AMD EPYC).", "Together these used 15 vCPU-minutes."]}}